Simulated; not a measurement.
{"fragment": "CF3CHCHC(CF3)O", "formula": "C5H2OF6", "face": "θ-CuAl₂(101)", "about": "Part of a network of reactions for the thermal atomic layer deposition of CuAl2 on itself. The slab was cut from the crystal at rev-vdW-DF2's lattice (a = 6.044, c = 4.870 Å), and is 6.3 Å thick, with its lowest 42% of atoms held and Al and Cu outermost. In rev-vdW-DF2 its surface energy is 20% above that of the lowest face that was tried, (001), at chemical potentials midway between those of the film's equilibria with its two neighbouring solids. In rev-vdW-DF2's tests of this slab with Cl, CO and an adatom, a finer k-mesh than the energies' moved an energy of adsorption by up to 0.03 eV (2.5%), a wider cell (where the site was the same) by 0.01 eV (1.1%), and more held layers by 0.11 eV (10.4%), where the percentages are of those energies' mean size. By rev-vdW-DF2's static energies this ending would take up more Al even at the film's Al-poor limit, so a lone fragment here binds to a face that would probably be partly covered. The film is taken to be this form of the crystal, though it may grow in another, or be amorphous.", "method": "Plane-wave PAW DFT. rev-vdW-DF2 made the structures and vibrations, from starts that learned potentials proposed, and r²SCAN+rVV10, optB88-vdW and RPBE are single points on those structures. optB88-vdW is close kin to rev-vdW-DF2, so their agreement shows little, and RPBE has no dispersion, so it binds large fragments too weakly. A star marks what is adsorbed. Each fragment is alone in its cell on a clean face, where a film that grows is crowded and rough. Energies are electronic, with no zero-point energy unless they say so. The slab is Al64Cu32, with its lowest 40 atoms held, in a cell of 1.88 nm² by 25 Å, with a dipole correction. Its k-mesh is 2×2 shifted for structures and 2×2 shifted for energies, which are extrapolated from a Gaussian smearing of 0.2 eV. Each energy had a search for lower electronic states. rev-vdW-DF2's also tested for a magnet, and the other methods have spin only where it found one. Free molecules and solids were relaxed in rev-vdW-DF2 too, in cells and meshes of their own, and each method has one cutoff for them and the slab. Atoms count as bonded within 1.22 times the sum of their covalent radii plus 0.1 Å, and hollows of different stacking aren't told apart. Wavenumbers are with the slab held still, so by the reduced mass the stretch of a bond to one of its atoms is too low, by up to about half where that atom is much the lighter.", "search": "The learned potential PET-MAD relaxed 112 starts, which were made by docking it at random sites. It then tried 96 changes to the lowest. Another learned potential relaxed 144 more starts. DFT relaxed 4 of the proposed structures.", "known_errors": ["Against 9 binding energies of H, O and small molecules on Ru, Rh and Ir, derived from measurements, the mean absolute error was 0.33 eV (29% of the mean size) in rev-vdW-DF2, 0.49 (43%) in r²SCAN+rVV10, 0.33 (29%) in optB88-vdW and 0.29 (25%) in RPBE. In rev-vdW-DF2, all of them were too strong. RPBE's error is mostly that of NH₃ and two alkanes, which it binds too weakly or not at all. In rev-vdW-DF2, 7 differences between them of over 0.2 eV (0.61 on average) were 25% off, and 100% had the right sign. So rev-vdW-DF2 missed our pass mark (0.2 eV and 25%, with differences under 50% off and 85% right in sign). Trends between faces are barely tested. No measured case had a halogen, a precursor or a large ligand, or was on Mo or a compound.", "A random 75 early fragments were searched again, about three times as hard and from another seed. In rev-vdW-DF2 that found a state over 0.1 eV lower (3% of a mean formation energy) in 6 of them, by at most 0.8 eV. The larger ones among them had had about 50 to 65 starts on PET-MAD, where later ones have 112."], "first_starts_that_became_something_else_on_PET-MAD": {"CF2CHCHC(CF3)O* + F*": 13, "CF3CHCHC(CF2)O* + F*": 7, "CF2CHCHC(CF2)O* + 2 F*": 3, "CFCHCHC(CF3)O* + 2 F*": 1, "others": 2}, "adsorption_energy_eV": {"reaction": "CF3CHCHC(CF3)O(g) → CF3CHCHC(CF3)O*", "rev-vdW-DF2": -2.24, "r²SCAN+rVV10": -2.52, "optB88-vdW": -2.42, "RPBE": -1.03, "range": "1.49 eV, 73% of their mean size (0.28 eV without RPBE)", "signs": "agree"}, "formation_energy_eV": {"reaction": "H2O(g) + 5 CH4(g) + 6 HF(g) → CF3CHCHC(CF3)O* + 13 H2(g)", "rev-vdW-DF2": 7.36, "r²SCAN+rVV10": 7.85, "optB88-vdW": 6.96, "RPBE": 9.9, "range": "2.94 eV, 37% of their mean size (0.89 eV without RPBE)", "signs": "agree"}, "desorption": {"about": "Whole, by detailed balance with an ideal gas, assuming that every collision sticks with no barrier, on 15 sites a nm². It may react sooner. The adsorbate's atoms vibrate harmonically on a rigid slab, with imaginary modes and those under 50 cm⁻¹ raised to that, which understates the entropy of what is loosely bound.", "°C": [200, 300, 400], "rev-vdW-DF2_zero_point_change_on_adsorbing_eV": 0.01, "free_energy_of_adsorption_at_10_Pa_eV": {"rev-vdW-DF2": [-0.76, -0.45, -0.15], "r²SCAN+rVV10": [-1.04, -0.73, -0.43], "optB88-vdW": [-0.94, -0.63, -0.33], "RPBE": [0.46, 0.76, 1.06]}, "log10_rate_constant_per_s": {"rev-vdW-DF2": [-4.3, -0.3, 2.6], "r²SCAN+rVV10": [-7.3, -2.7, 0.5], "optB88-vdW": [-6.2, -1.8, 1.2], "RPBE": [8.6, 10.4, 11.6], "range": [15.9, 13.1, 11.1], "range_without_RPBE": [3.0, 2.4, 2.1]}}, "in_rev-vdW-DF2": {"bonded": "O to 1 Al; C to 1 Al", "bonds_to_the_slab_Å": {"O1–Al(s)": [1.79], "C5–Al(s)": [2.08]}, "own_bonds_Å": {"O1–C2": 1.36, "C2–C3": 1.35, "C3–C5": 1.49, "C5–C7": 1.5, "C7–F8": 1.36, "C7–F9": 1.38, "C7–F10": 1.36, "C2–C11": 1.51, "C11–F12": 1.37, "C11–F13": 1.36, "C11–F14": 1.35}, "bader_charge_e": -1.65, "bader_charges_e": {"O1": -1.35, "C2": 0.53, "C3": -0.01, "C5": -0.5, "C7": 1.66, "F8": -0.64, "F9": -0.66, "F10": -0.62, "C11": 1.72, "F12": -0.64, "F13": -0.62, "F14": -0.63}, "work_function_eV": {"clean": 4.58, "with_it": 4.99}, "largest_move_of_a_slab_atom_Å": 0.97, "wavenumbers_cm-1": "19 30 34 44 49 72 93 108 153 213 225 262 298 329 392 431 460 468 504 535 583 602 629 660 693 799 823 876 951 983 1030 1048 1060 1105 1128 1178 1223 1268 1338 1637 2906 3095", "poses_and_their_eV_above_it_on_the_structures_mesh": [["O to 1 Al; C to 1 Cu (×2); C to 1 Al", 0.0], ["O to 1 Al; C to 1 Al", 0.0], ["O to 2 Al; C to 1 Al", 0.02]], "structure_Å": "O1 0.00 0.00 1.36; C2 -0.79 0.40 2.40; C3 -2.06 0.01 2.64; H4 -2.53 0.47 3.51; C5 -2.85 -1.01 1.90; H6 -2.22 -1.88 1.66; C7 -3.98 -1.50 2.76; F8 -4.82 -0.51 3.15; F9 -4.77 -2.43 2.10; F10 -3.57 -2.13 3.90; C11 -0.06 1.29 3.38; F12 0.58 2.32 2.74; F13 0.91 0.59 4.03; F14 -0.86 1.84 4.31; Al(s) 0.40 1.04 -0.05; Al(s) -3.57 -0.42 0.04"}, "notes_on_the_results": {"doubts": ["It moves an atom of the slab by 0.97 Å, so it doesn't simply lie on the face as that was cut."]}, "run_times": ["a search for a fragment's poses with the learned potential PET-MAD (110 atoms): 994 s on 16 vCPUs (AMD EPYC).", "relaxations with a learned potential, and not DFT (110 atoms): 33 s on one shared H100.", "rev-vdW-DF2 relaxation of a slab, 5 runs (96 to 110 atoms): 142 to 1,305 s each on 16 vCPUs (AMD EPYC, Intel Xeon).", "rev-vdW-DF2 single point on a slab, with a search for lower electronic states, 4 runs (96 to 110 atoms): 40 to 200 s each on 16 vCPUs (AMD EPYC, Intel Xeon).", "r²SCAN+rVV10 single point on a slab, with a search for lower electronic states, 2 runs (96 to 110 atoms): 136 to 478 s each on 16 vCPUs (Intel Xeon).", "optB88-vdW single point on a slab, with a search for lower electronic states, 2 runs (96 to 110 atoms): 31 to 121 s each on 16 vCPUs (AMD EPYC, Intel Xeon).", "RPBE single point on a slab, with a search for lower electronic states, 2 runs (96 to 110 atoms): 27 to 56 s each on 16 vCPUs (AMD EPYC).", "rev-vdW-DF2 force constants of an adsorbate by finite differences in the DFT code, 3 runs (110 atoms): 831 to 1,607 s each on 16 vCPUs (AMD EPYC, Intel Xeon)."]}